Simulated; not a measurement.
{"material": "amorphous DyTaO₄ on 4H-SiC", "family": "amorphous insulators on GaN and silicon carbide", "design": {"channel": "4H-SiC", "host": "Dy", "guest": "Ta", "share": 0.5, "nitrogen": 0}, "what": "one periodic stack of amorphous DyTaO₄ and 4H-SiC(0001), with two interfaces", "formula": "Dy15Ta15C120H24O72Si120", "method": "Quenched from the melt with the learned potential PET-MAD, and partly relaxed in r²SCAN (our DFT code) with the channel's inner planes held. The barriers use this stack's line-up, HSE06 edges for the channel, and dielectric-dependent PBE0 edges for the vibrating glass. The channel is two mirrored halves, whose backs are capped with hydrogen and face each other across a gap.", "check_against_measurements": {"summary": "Barriers for holes were compared with 18 photoemission values from three groups, mostly of simple oxides on GaN. A change of insulator within one group's values was 0.63 eV off, against 1.03 eV for predicting no change, but among the metal oxides alone it was hardly better than predicting no change. Barriers for electrons failed the same check (1.6 eV off, no better than no change), and oxynitrides, the interface's own dipole and the other properties are unchecked.", "properties": {"barrier for holes": {"bar": "missed, with an error in a change of 0.63 eV, where 0.5 was allowed and predicting no change gives 1.03", "least_change_taken_as_resolved": "0.65 eV"}}, "failed": {"barrier for electrons": "an error in a change of 1.63 eV, against a bar of 0.50 and 1.60 for predicting no change"}}, "known_limit": "Against 12 measured cases on GaN and SiC, ten of this method's conduction edges were within about 0.8 eV, as often high as low. MgO's was about 3 eV too low, and that of an oxide of Al and Ti 1.5 eV too high. So a change in the barrier for electrons between insulators was no better than predicting none. Where our DFT code holds a lanthanide's 4f shell in the core, it uses pslibrary's PAW files with an added f projector. That projector was set by agreement with VASP, so a repeat in VASP isn't wholly independent.", "caveats": ["The learned potential treated Dy as Y. DFT has Dy with its 4f shell in the core, so the edges leave out any 4f levels.", "By our own rule, a cell is partly crystallised if its cations' strongest Bragg peak is over half a perfect crystal's. Glassy ones have 0.15 to 0.4 of it, and some lie between.", "The hybrid's gaps of these glasses can miss those of real films by about 2 eV either way. Silica's is 9.9 eV against a measured 8.9 (Afanas'ev and Stesmans, 2000), and MgO's barriers on GaN are 2.3 eV for holes and 0.1 for electrons, against a measured 1.2 and 2.8 (Supardan and colleagues, 2019)."], "quench_ps": 13.8, "partly_crystallised": false, "strongest_bragg_peak_of_the_cations": 0.301, "barriers_ev": {"electrons": 0.451, "holes": 2.245}, "r2scan_gap_at_one_k_point_ev": 2.461, "largest_force_left_ev_angstrom": 0.134, "structure_from_learned_potential": {"lattice_angstrom": [[9.228, 5.328, 0.0], [-9.228, 5.328, 0.0], [0.0, 0.0, 44.511]], "sites_fractional": [["Si", 0.0011, 0.5031, 0.6153], ["Si", 0.1659, 0.8366, 0.6136], ["Si", 0.9993, 0.0039, 0.6171], ["Si", 0.1699, 0.336, 0.6166], ["Si", 0.3338, 0.6683, 0.6162], ["Si", 0.3341, 0.1713, 0.6162], ["Si", 0.5024, 0.5049, 0.6166], ["Si", 0.6711, 0.8444, 0.6165], ["Si", 0.4933, 0.9997, 0.6173], ["Si", 0.6726, 0.34, 0.617], ["Si", 0.8377, 0.6704, 0.6159], ["Si", 0.8337, 0.1702, 0.615], ["C", 0.1684, 0.669, 0.6015], ["C", 0.3332, 0.0041, 0.6013], ["C", 0.1669, 0.1691, 0.6021], ["C", 0.3354, 0.503, 0.602], ["C", 0.4999, 0.8366, 0.6028], ["C", 0.5034, 0.3383, 0.6027], ["C", 0.6695, 0.6727, 0.6031], ["C", 0.8355, 0.0047, 0.601], ["C", 0.6631, 0.1676, 0.6029], ["C", 0.8358, 0.5038, 0.6012], ["C", 0.9995, 0.8373, 0.6015], ["C", 0.003, 0.3371, 0.6022], ["Si", 0.167, 0.6666, 0.559], ["Si", 0.3338, 0.0012, 0.559], ["Si", 0.1664, 0.167, 0.5595], ["Si", 0.3337, 0.5003, 0.5594], ["Si", 0.5, 0.8341, 0.5596], ["Si", 0.5006, 0.3343, 0.5597], ["Si", 0.6671, 0.6677, 0.5598], ["Si", 0.8338, 0.0006, 0.5591], ["Si", 0.6652, 0.1664, 0.5598], ["Si", 0.8335, 0.5005, 0.5591], ["Si", 0.9995, 0.8341, 0.5591], ["Si", 0.0008, 0.3339, 0.5594], ["C", 0.1667, 0.5, 0.5451], ["C", 0.3333, 0.8333, 0.5451], ["C", 0.1667, 1.0, 0.5451], ["C", 0.3333, 0.3333, 0.5451], ["C", 0.5, 0.6667, 0.5451], ["C", 0.5, 0.1667, 0.5451], ["C", 0.6667, 0.5, 0.5451], ["C", 0.8333, 0.8333, 0.5451], ["C", 0.6667, 1.0, 0.5451], ["C", 0.8333, 0.3333, 0.5451], ["C", 0.0, 0.6667, 0.5451], ["C", 0.0, 0.1667, 0.5451], ["Si", 0.1667, 0.5, 0.5025], ["Si", 0.3333, 0.8333, 0.5025], ["Si", 0.1667, 1.0, 0.5025], ["Si", 0.3333, 0.3333, 0.5025], ["Si", 0.5, 0.6667, 0.5025], ["Si", 0.5, 0.1667, 0.5025], ["Si", 0.6667, 0.5, 0.5025], ["Si", 0.8333, 0.8333, 0.5025], ["Si", 0.6667, 1.0, 0.5025], ["Si", 0.8333, 0.3333, 0.5025], ["Si", 0.0, 0.6667, 0.5025], ["Si", 0.0, 0.1667, 0.5025], ["C", 0.1667, 0.6667, 0.4884], ["C", 0.3333, 0.0, 0.4884], ["C", 0.1667, 0.1667, 0.4884], ["C", 0.3333, 0.5, 0.4884], ["C", 0.5, 0.8333, 0.4884], ["C", 0.5, 0.3333, 0.4884], ["C", 0.6667, 0.6667, 0.4884], ["C", 0.8333, 0.0, 0.4884], ["C", 0.6667, 0.1667, 0.4884], ["C", 0.8333, 0.5, 0.4884], ["C", 0.0, 0.8333, 0.4884], ["C", 0.0, 0.3333, 0.4884], ["Si", 0.1667, 0.6667, 0.446], ["Si", 0.3333, 0.0, 0.446], ["Si", 0.1667, 0.1667, 0.446], ["Si", 0.3333, 0.5, 0.446], ["Si", 0.5, 0.8333, 0.446], ["Si", 0.5, 0.3333, 0.446], ["Si", 0.6667, 0.6667, 0.446], ["Si", 0.8333, 0.0, 0.446], ["Si", 0.6667, 0.1667, 0.446], ["Si", 0.8333, 0.5, 0.446], ["Si", 0.0, 0.8333, 0.446], ["Si", 0.0, 0.3333, 0.446], ["C", 1.0, 0.5, 0.4319], ["C", 0.1667, 0.8333, 0.4319], ["C", 0.0, 0.0, 0.4319], ["C", 0.1667, 0.3333, 0.4319], ["C", 0.3333, 0.6667, 0.4319], ["C", 0.3333, 0.1667, 0.4319], ["C", 0.5, 0.5, 0.4319], ["C", 0.6667, 0.8333, 0.4319], ["C", 0.5, 1.0, 0.4319], ["C", 0.6667, 0.3333, 0.4319], ["C", 0.8333, 0.6667, 0.4319], ["C", 0.8333, 0.1667, 0.4319], ["Si", 1.0, 0.5, 0.3894], ["Si", 0.1667, 0.8333, 0.3894], ["Si", 0.0, 0.0, 0.3894], ["Si", 0.1667, 0.3333, 0.3894], ["Si", 0.3333, 0.6667, 0.3894], ["Si", 0.3333, 0.1667, 0.3894], ["Si", 0.5, 0.5, 0.3894], ["Si", 0.6667, 0.8333, 0.3894], ["Si", 0.5, 1.0, 0.3894], ["Si", 0.6667, 0.3333, 0.3894], ["Si", 0.8333, 0.6667, 0.3894], ["Si", 0.8333, 0.1667, 0.3894], ["C", 0.1667, 0.6667, 0.3752], ["C", 0.3333, 0.0, 0.3752], ["C", 0.1667, 0.1667, 0.3752], ["C", 0.3333, 0.5, 0.3752], ["C", 0.5, 0.8333, 0.3752], ["C", 0.5, 0.3333, 0.3752], ["C", 0.6667, 0.6667, 0.3752], ["C", 0.8333, 0.0, 0.3752], ["C", 0.6667, 0.1667, 0.3752], ["C", 0.8333, 0.5, 0.3752], ["C", 0.0, 0.8333, 0.3752], ["C", 0.0, 0.3333, 0.3752], ["H", 0.1667, 0.6667, 0.3512], ["H", 0.3333, 0.0, 0.3512], ["H", 0.1667, 0.1667, 0.3512], ["H", 0.3333, 0.5, 0.3512], ["H", 0.5, 0.8333, 0.3512], ["H", 0.5, 0.3333, 0.3512], ["H", 0.6667, 0.6667, 0.3512], ["H", 0.8333, 0.0, 0.3512], ["H", 0.6667, 0.1667, 0.3512], ["H", 0.8333, 0.5, 0.3512], ["H", 0.0, 0.8333, 0.3512], ["H", 0.0, 0.3333, 0.3512], ["Si", 0.0013, 0.5045, 0.9982], ["Si", 0.17, 0.8382, 0.0004], ["Si", 0.0022, 0.0006, 0.9997], ["Si", 0.1627, 0.3313, 0.9984], ["Si", 0.3337, 0.6685, 0.0004], ["Si", 0.334, 0.1706, 0.0008], ["Si", 0.501, 0.5002, 0.9993], ["Si", 0.6656, 0.8307, 0.999], ["Si", 0.5007, 0.9985, 0.0004], ["Si", 0.6647, 0.3324, 0.0001], ["Si", 0.8329, 0.6686, 0.0007], ["Si", 0.8321, 0.1683, 0.9982], ["C", 0.168, 0.6687, 0.0142], ["C", 0.3373, 0.0044, 0.0142], ["C", 0.1665, 0.1676, 0.0144], ["C", 0.3326, 0.4993, 0.0126], ["C", 0.5017, 0.8333, 0.0143], ["C", 0.5013, 0.3359, 0.0145], ["C", 0.6654, 0.6668, 0.0141], ["C", 0.8319, 0.0004, 0.0125], ["C", 0.6669, 0.1668, 0.0136], ["C", 0.832, 0.5003, 0.0133], ["C", 0.9999, 0.8337, 0.0144], ["C", 0.9974, 0.3342, 0.0129], ["Si", 0.1667, 0.6666, 0.0563], ["Si", 0.3341, 0.0008, 0.0566], ["Si", 0.1665, 0.1669, 0.0564], ["Si", 0.3329, 0.4995, 0.0559], ["Si", 0.5005, 0.8333, 0.0566], ["Si", 0.5004, 0.3341, 0.0567], ["Si", 0.6662, 0.6667, 0.0565], ["Si", 0.8329, 0.0003, 0.0558], ["Si", 0.6671, 0.1668, 0.0564], ["Si", 0.8332, 0.5, 0.0561], ["Si", 0.9999, 0.8333, 0.0565], ["Si", 0.9993, 0.3333, 0.0557], ["C", 0.1667, 0.5, 0.0706], ["C", 0.3333, 0.8333, 0.0706], ["C", 0.1667, 1.0, 0.0706], ["C", 0.3333, 0.3333, 0.0706], ["C", 0.5, 0.6667, 0.0706], ["C", 0.5, 0.1667, 0.0706], ["C", 0.6667, 0.5, 0.0706], ["C", 0.8333, 0.8333, 0.0706], ["C", 0.6667, 1.0, 0.0706], ["C", 0.8333, 0.3333, 0.0706], ["C", 0.0, 0.6667, 0.0706], ["C", 0.0, 0.1667, 0.0706], ["Si", 0.1667, 0.5, 0.1131], ["Si", 0.3333, 0.8333, 0.1131], ["Si", 0.1667, 1.0, 0.1131], ["Si", 0.3333, 0.3333, 0.1131], ["Si", 0.5, 0.6667, 0.1131], ["Si", 0.5, 0.1667, 0.1131], ["Si", 0.6667, 0.5, 0.1131], ["Si", 0.8333, 0.8333, 0.1131], ["Si", 0.6667, 1.0, 0.1131], ["Si", 0.8333, 0.3333, 0.1131], ["Si", 0.0, 0.6667, 0.1131], ["Si", 0.0, 0.1667, 0.1131], ["C", 0.1667, 0.6667, 0.1273], ["C", 0.3333, 0.0, 0.1273], ["C", 0.1667, 0.1667, 0.1273], ["C", 0.3333, 0.5, 0.1273], ["C", 0.5, 0.8333, 0.1273], ["C", 0.5, 0.3333, 0.1273], ["C", 0.6667, 0.6667, 0.1273], ["C", 0.8333, 0.0, 0.1273], ["C", 0.6667, 0.1667, 0.1273], ["C", 0.8333, 0.5, 0.1273], ["C", 0.0, 0.8333, 0.1273], ["C", 0.0, 0.3333, 0.1273], ["Si", 0.1667, 0.6667, 0.1697], ["Si", 0.3333, 0.0, 0.1697], ["Si", 0.1667, 0.1667, 0.1697], ["Si", 0.3333, 0.5, 0.1697], ["Si", 0.5, 0.8333, 0.1697], ["Si", 0.5, 0.3333, 0.1697], ["Si", 0.6667, 0.6667, 0.1697], ["Si", 0.8333, 0.0, 0.1697], ["Si", 0.6667, 0.1667, 0.1697], ["Si", 0.8333, 0.5, 0.1697], ["Si", 0.0, 0.8333, 0.1697], ["Si", 0.0, 0.3333, 0.1697], ["C", 1.0, 0.5, 0.1837], ["C", 0.1667, 0.8333, 0.1837], ["C", 0.0, 0.0, 0.1837], ["C", 0.1667, 0.3333, 0.1837], ["C", 0.3333, 0.6667, 0.1837], ["C", 0.3333, 0.1667, 0.1837], ["C", 0.5, 0.5, 0.1837], ["C", 0.6667, 0.8333, 0.1837], ["C", 0.5, 1.0, 0.1837], ["C", 0.6667, 0.3333, 0.1837], ["C", 0.8333, 0.6667, 0.1837], ["C", 0.8333, 0.1667, 0.1837], ["Si", 1.0, 0.5, 0.2263], ["Si", 0.1667, 0.8333, 0.2263], ["Si", 0.0, 0.0, 0.2263], ["Si", 0.1667, 0.3333, 0.2263], ["Si", 0.3333, 0.6667, 0.2263], ["Si", 0.3333, 0.1667, 0.2263], ["Si", 0.5, 0.5, 0.2263], ["Si", 0.6667, 0.8333, 0.2263], ["Si", 0.5, 1.0, 0.2263], ["Si", 0.6667, 0.3333, 0.2263], ["Si", 0.8333, 0.6667, 0.2263], ["Si", 0.8333, 0.1667, 0.2263], ["C", 0.1667, 0.6667, 0.2404], ["C", 0.3333, 0.0, 0.2404], ["C", 0.1667, 0.1667, 0.2404], ["C", 0.3333, 0.5, 0.2404], ["C", 0.5, 0.8333, 0.2404], ["C", 0.5, 0.3333, 0.2404], ["C", 0.6667, 0.6667, 0.2404], ["C", 0.8333, 0.0, 0.2404], ["C", 0.6667, 0.1667, 0.2404], ["C", 0.8333, 0.5, 0.2404], ["C", 0.0, 0.8333, 0.2404], ["C", 0.0, 0.3333, 0.2404], ["H", 0.1667, 0.6667, 0.2645], ["H", 0.3333, 0.0, 0.2645], ["H", 0.1667, 0.1667, 0.2645], ["H", 0.3333, 0.5, 0.2645], ["H", 0.5, 0.8333, 0.2645], ["H", 0.5, 0.3333, 0.2645], ["H", 0.6667, 0.6667, 0.2645], ["H", 0.8333, 0.0, 0.2645], ["H", 0.6667, 0.1667, 0.2645], ["H", 0.8333, 0.5, 0.2645], ["H", 0.0, 0.8333, 0.2645], ["H", 0.0, 0.3333, 0.2645], ["O", 0.3465, 0.3534, 0.7012], ["O", 0.2025, 0.7406, 0.7881], ["O", 0.5429, 0.7491, 0.8376], ["Ta", 0.4808, 0.8232, 0.934], ["Ta", 0.9123, 0.5636, 0.6838], ["Dy", 0.1517, 0.1447, 0.6881], ["O", 0.1607, 0.9679, 0.7892], ["O", 0.6141, 0.5483, 0.7682], ["O", 0.832, 0.8866, 0.9128], ["O", 0.4782, 0.6281, 0.71], ["O", 0.6142, 0.5003, 0.9096], ["O", 0.4646, 0.4437, 0.8461], ["O", 0.3225, 0.7971, 0.912], ["O", 0.4859, 0.9887, 0.767], ["O", 0.973, 0.1633, 0.704], ["O", 0.0474, 0.5484, 0.8922], ["Ta", 0.2963, 0.8829, 0.6826], ["Dy", 0.2207, 0.2923, 0.86], ["O", 0.651, 0.3141, 0.9629], ["O", 0.3527, 0.6896, 0.9635], ["O", 0.0073, 0.6222, 0.839], ["Dy", 0.4424, 0.8631, 0.8073], ["O", 0.8216, 0.6762, 0.9636], ["Dy", 0.5179, 0.2998, 0.6857], ["O", 0.961, 0.4542, 0.7772], ["Dy", 0.4017, 0.4206, 0.7501], ["Ta", 0.7985, 0.0513, 0.686], ["O", 0.6613, 0.0728, 0.7065], ["Dy", 0.6826, 0.6966, 0.6831], ["O", 0.3354, 0.1671, 0.8589], ["Ta", 0.32, 0.5104, 0.6822], ["O", 0.3354, 0.1749, 0.6528], ["O", 0.8877, 0.6924, 0.9074], ["O", 0.787, 0.3141, 0.905], ["Ta", 0.0548, 0.766, 0.8068], ["O", 0.6832, 0.3846, 0.838], ["Ta", 0.671, 0.1868, 0.933], ["O", 0.3087, 0.5433, 0.8725], ["O", 0.1408, 0.222, 0.8123], ["Ta", 0.0635, 0.3707, 0.792], ["O", 0.5506, 0.7783, 0.7787], ["O", 0.5979, 0.006, 0.9105], ["Dy", 0.3707, 0.9924, 0.8804], ["O", 0.99, 0.8633, 0.8376], ["O", 0.8456, 0.6684, 0.6533], ["Dy", 0.7465, 0.4584, 0.7527], ["Dy", 0.3635, 0.0847, 0.7554], ["O", 0.6827, 0.8652, 0.6532], ["O", 0.7519, 0.8811, 0.7111], ["Dy", 0.0833, 0.7006, 0.9314], ["O", 0.5025, 0.5132, 0.6541], ["O", 0.3459, 0.1966, 0.9642], ["O", 0.1905, 0.1626, 0.7469], ["O", 0.8972, 0.6721, 0.7827], ["Ta", 0.1653, 0.5947, 0.8594], ["O", 0.6901, 0.3574, 0.6536], ["O", 0.2918, 0.3035, 0.9104], ["O", 0.3408, 0.7965, 0.7147], ["O", 0.5138, 0.4977, 0.9618], ["O", 0.3285, 0.659, 0.6536], ["O", 0.9603, 0.1959, 0.7722], ["O", 0.8193, 0.1681, 0.9596], ["O", 0.8306, 0.1697, 0.651], ["Ta", 0.7215, 0.6972, 0.9303], ["Ta", 0.0626, 0.084, 0.7804], ["O", 0.0025, 0.0031, 0.9635], ["O", 0.0918, 0.419, 0.8352], ["O", 0.9951, 0.0076, 0.6536], ["Dy", 0.0142, 0.1497, 0.9324], ["O", 0.9961, 0.5096, 0.6523], ["O", 0.1804, 0.4894, 0.7076], ["O", 0.8808, 0.9238, 0.7818], ["Dy", 0.5599, 0.8712, 0.7355], ["Dy", 0.7018, 0.7283, 0.7987], ["O", 0.2932, 0.7915, 0.8497], ["O", 0.4322, 0.2587, 0.7917], ["O", 0.1474, 0.3187, 0.9624], ["O", 0.7304, 0.5357, 0.7039], ["O", 0.0314, 0.0884, 0.8814], ["Ta", 0.5309, 0.6225, 0.8665], ["O", 0.1882, 0.3451, 0.6536], ["O", 0.1368, 0.8994, 0.8929], ["O", 0.0788, 0.7244, 0.7009], ["Ta", 0.9651, 0.8847, 0.8794], ["O", 0.9108, 0.4621, 0.7185], ["O", 0.2319, 0.4779, 0.7699], ["Ta", 0.4463, 0.3282, 0.9325], ["O", 0.529, 0.2932, 0.7351], ["O", 0.1642, 0.8336, 0.6502], ["Dy", 0.8126, 0.5013, 0.876], ["O", 0.515, 0.9909, 0.9631], ["O", 0.0034, 0.5223, 0.9624], ["Dy", 0.1331, 0.6073, 0.7402], ["O", 0.4576, 0.9775, 0.6548], ["O", 0.3028, 0.0374, 0.7037], ["O", 0.4948, 0.1892, 0.9148], ["O", 0.7356, 0.693, 0.8629], ["O", 0.4963, 0.0756, 0.8345], ["Ta", 0.4905, 0.251, 0.8303], ["O", 0.5448, 0.7063, 0.9095], ["O", 0.1798, 0.8549, 0.9648], ["O", 0.6524, 0.8102, 0.9612]]}, "structure_after_r2scan": {"lattice_angstrom": [[9.228, 5.328, 0.0], [-9.228, 5.328, 0.0], [0.0, 0.0, 44.511]], "sites_fractional": [["Si", 0.0004, 0.4996, 0.6149], ["Si", 0.1652, 0.8342, 0.6138], ["Si", 0.9988, 0.0016, 0.617], ["Si", 0.1696, 0.333, 0.6166], ["Si", 0.3326, 0.6654, 0.6163], ["Si", 0.3338, 0.169, 0.6161], ["Si", 0.5016, 0.5018, 0.6166], ["Si", 0.671, 0.8409, 0.6166], ["Si", 0.4927, 0.9961, 0.6173], ["Si", 0.6723, 0.3373, 0.617], ["Si", 0.8378, 0.6672, 0.6159], ["Si", 0.8322, 0.1664, 0.6154], ["C", 0.1678, 0.6669, 0.6016], ["C", 0.3328, 0.0016, 0.6015], ["C", 0.1667, 0.1669, 0.602], ["C", 0.3347, 0.5007, 0.6021], ["C", 0.4996, 0.8336, 0.603], ["C", 0.5032, 0.336, 0.6027], ["C", 0.6694, 0.6698, 0.6033], ["C", 0.8347, 0.0022, 0.6011], ["C", 0.6628, 0.1652, 0.6031], ["C", 0.8354, 0.5011, 0.6011], ["C", 0.9993, 0.835, 0.6017], ["C", 0.0019, 0.3335, 0.6023], ["Si", 0.1669, 0.6664, 0.559], ["Si", 0.3336, 0.0007, 0.5592], ["Si", 0.1663, 0.1665, 0.5595], ["Si", 0.3335, 0.4999, 0.5594], ["Si", 0.5, 0.8335, 0.5597], ["Si", 0.5007, 0.3338, 0.5597], ["Si", 0.6672, 0.6673, 0.5598], ["Si", 0.8337, 0.0002, 0.5592], ["Si", 0.665, 0.1659, 0.5598], ["Si", 0.8334, 0.5001, 0.559], ["Si", 0.9995, 0.8338, 0.5592], ["Si", 0.0006, 0.3331, 0.5595], ["C", 0.1667, 0.5, 0.5451], ["C", 0.3333, 0.8333, 0.5451], ["C", 0.1667, 1.0, 0.5451], ["C", 0.3333, 0.3333, 0.5451], ["C", 0.5, 0.6667, 0.5451], ["C", 0.5, 0.1667, 0.5451], ["C", 0.6667, 0.5, 0.5451], ["C", 0.8333, 0.8333, 0.5451], ["C", 0.6667, 1.0, 0.5451], ["C", 0.8333, 0.3333, 0.5451], ["C", 0.0, 0.6667, 0.5451], ["C", 0.0, 0.1667, 0.5451], ["Si", 0.1667, 0.5, 0.5025], ["Si", 0.3333, 0.8333, 0.5025], ["Si", 0.1667, 1.0, 0.5025], ["Si", 0.3333, 0.3333, 0.5025], ["Si", 0.5, 0.6667, 0.5025], ["Si", 0.5, 0.1667, 0.5025], ["Si", 0.6667, 0.5, 0.5025], ["Si", 0.8333, 0.8333, 0.5025], ["Si", 0.6667, 1.0, 0.5025], ["Si", 0.8333, 0.3333, 0.5025], ["Si", 0.0, 0.6667, 0.5025], ["Si", 0.0, 0.1667, 0.5025], ["C", 0.1667, 0.6667, 0.4884], ["C", 0.3333, 0.0, 0.4884], ["C", 0.1667, 0.1667, 0.4884], ["C", 0.3333, 0.5, 0.4884], ["C", 0.5, 0.8333, 0.4884], ["C", 0.5, 0.3333, 0.4884], ["C", 0.6667, 0.6667, 0.4884], ["C", 0.8333, 0.0, 0.4884], ["C", 0.6667, 0.1667, 0.4884], ["C", 0.8333, 0.5, 0.4884], ["C", 0.0, 0.8333, 0.4884], ["C", 0.0, 0.3333, 0.4884], ["Si", 0.1667, 0.6667, 0.446], ["Si", 0.3333, 0.0, 0.446], ["Si", 0.1667, 0.1667, 0.446], ["Si", 0.3333, 0.5, 0.446], ["Si", 0.5, 0.8333, 0.446], ["Si", 0.5, 0.3333, 0.446], ["Si", 0.6667, 0.6667, 0.446], ["Si", 0.8333, 0.0, 0.446], ["Si", 0.6667, 0.1667, 0.446], ["Si", 0.8333, 0.5, 0.446], ["Si", 0.0, 0.8333, 0.446], ["Si", 0.0, 0.3333, 0.446], ["C", 1.0, 0.5, 0.4319], ["C", 0.1667, 0.8333, 0.4319], ["C", 0.0, 0.0, 0.4319], ["C", 0.1667, 0.3333, 0.4319], ["C", 0.3333, 0.6667, 0.4319], ["C", 0.3333, 0.1667, 0.4319], ["C", 0.5, 0.5, 0.4319], ["C", 0.6667, 0.8333, 0.4319], ["C", 0.5, 1.0, 0.4319], ["C", 0.6667, 0.3333, 0.4319], ["C", 0.8333, 0.6667, 0.4319], ["C", 0.8333, 0.1667, 0.4319], ["Si", 1.0, 0.5, 0.3894], ["Si", 0.1667, 0.8333, 0.3894], ["Si", 0.0, 0.0, 0.3894], ["Si", 0.1667, 0.3333, 0.3894], ["Si", 0.3333, 0.6667, 0.3894], ["Si", 0.3333, 0.1667, 0.3894], ["Si", 0.5, 0.5, 0.3894], ["Si", 0.6667, 0.8333, 0.3894], ["Si", 0.5, 1.0, 0.3894], ["Si", 0.6667, 0.3333, 0.3894], ["Si", 0.8333, 0.6667, 0.3894], ["Si", 0.8333, 0.1667, 0.3894], ["C", 0.1667, 0.6667, 0.3752], ["C", 0.3333, 0.0, 0.3752], ["C", 0.1667, 0.1667, 0.3752], ["C", 0.3333, 0.5, 0.3752], ["C", 0.5, 0.8333, 0.3752], ["C", 0.5, 0.3333, 0.3752], ["C", 0.6667, 0.6667, 0.3752], ["C", 0.8333, 0.0, 0.3752], ["C", 0.6667, 0.1667, 0.3752], ["C", 0.8333, 0.5, 0.3752], ["C", 0.0, 0.8333, 0.3752], ["C", 0.0, 0.3333, 0.3752], ["H", 0.1667, 0.6667, 0.3512], ["H", 0.3333, 0.0, 0.3512], ["H", 0.1667, 0.1667, 0.3512], ["H", 0.3333, 0.5, 0.3512], ["H", 0.5, 0.8333, 0.3512], ["H", 0.5, 0.3333, 0.3512], ["H", 0.6667, 0.6667, 0.3512], ["H", 0.8333, 0.0, 0.3512], ["H", 0.6667, 0.1667, 0.3512], ["H", 0.8333, 0.5, 0.3512], ["H", 0.0, 0.8333, 0.3512], ["H", 0.0, 0.3333, 0.3512], ["Si", 0.9998, 0.501, 0.9984], ["Si", 0.1677, 0.8346, 1.0], ["Si", 0.0007, 0.9986, 0.9993], ["Si", 0.1631, 0.3304, 0.9988], ["Si", 0.3325, 0.6659, 0.0005], ["Si", 0.332, 0.1673, 0.0011], ["Si", 0.5007, 0.4975, 0.9991], ["Si", 0.6644, 0.8278, 0.9989], ["Si", 0.4992, 0.9952, 0.0], ["Si", 0.6631, 0.3294, 0.9998], ["Si", 0.8324, 0.6662, 0.0005], ["Si", 0.8312, 0.1661, 0.9982], ["C", 0.1666, 0.6661, 0.0141], ["C", 0.3355, 0.0011, 0.0137], ["C", 0.1651, 0.1653, 0.0143], ["C", 0.333, 0.4978, 0.0126], ["C", 0.5008, 0.8311, 0.0142], ["C", 0.5002, 0.3331, 0.0143], ["C", 0.6652, 0.6645, 0.0138], ["C", 0.8308, 0.9983, 0.0122], ["C", 0.6656, 0.1643, 0.0133], ["C", 0.8306, 0.4978, 0.013], ["C", 0.9989, 0.832, 0.014], ["C", 0.997, 0.3319, 0.0129], ["Si", 0.1664, 0.6663, 0.0563], ["Si", 0.3339, 0.0002, 0.0564], ["Si", 0.1661, 0.1663, 0.0564], ["Si", 0.3331, 0.4993, 0.0559], ["Si", 0.5004, 0.833, 0.0566], ["Si", 0.5002, 0.3337, 0.0566], ["Si", 0.6661, 0.6663, 0.0564], ["Si", 0.8326, 0.9998, 0.0557], ["Si", 0.6668, 0.1663, 0.0562], ["Si", 0.8328, 0.4994, 0.0561], ["Si", 0.9998, 0.8331, 0.0564], ["Si", 0.9991, 0.3328, 0.0558], ["C", 0.1667, 0.5, 0.0706], ["C", 0.3333, 0.8333, 0.0706], ["C", 0.1667, 1.0, 0.0706], ["C", 0.3333, 0.3333, 0.0706], ["C", 0.5, 0.6667, 0.0706], ["C", 0.5, 0.1667, 0.0706], ["C", 0.6667, 0.5, 0.0706], ["C", 0.8333, 0.8333, 0.0706], ["C", 0.6667, 1.0, 0.0706], ["C", 0.8333, 0.3333, 0.0706], ["C", 0.0, 0.6667, 0.0706], ["C", 0.0, 0.1667, 0.0706], ["Si", 0.1667, 0.5, 0.1131], ["Si", 0.3333, 0.8333, 0.1131], ["Si", 0.1667, 1.0, 0.1131], ["Si", 0.3333, 0.3333, 0.1131], ["Si", 0.5, 0.6667, 0.1131], ["Si", 0.5, 0.1667, 0.1131], ["Si", 0.6667, 0.5, 0.1131], ["Si", 0.8333, 0.8333, 0.1131], ["Si", 0.6667, 1.0, 0.1131], ["Si", 0.8333, 0.3333, 0.1131], ["Si", 0.0, 0.6667, 0.1131], ["Si", 0.0, 0.1667, 0.1131], ["C", 0.1667, 0.6667, 0.1273], ["C", 0.3333, 0.0, 0.1273], ["C", 0.1667, 0.1667, 0.1273], ["C", 0.3333, 0.5, 0.1273], ["C", 0.5, 0.8333, 0.1273], ["C", 0.5, 0.3333, 0.1273], ["C", 0.6667, 0.6667, 0.1273], ["C", 0.8333, 0.0, 0.1273], ["C", 0.6667, 0.1667, 0.1273], ["C", 0.8333, 0.5, 0.1273], ["C", 0.0, 0.8333, 0.1273], ["C", 0.0, 0.3333, 0.1273], ["Si", 0.1667, 0.6667, 0.1697], ["Si", 0.3333, 0.0, 0.1697], ["Si", 0.1667, 0.1667, 0.1697], ["Si", 0.3333, 0.5, 0.1697], ["Si", 0.5, 0.8333, 0.1697], ["Si", 0.5, 0.3333, 0.1697], ["Si", 0.6667, 0.6667, 0.1697], ["Si", 0.8333, 0.0, 0.1697], ["Si", 0.6667, 0.1667, 0.1697], ["Si", 0.8333, 0.5, 0.1697], ["Si", 0.0, 0.8333, 0.1697], ["Si", 0.0, 0.3333, 0.1697], ["C", 1.0, 0.5, 0.1837], ["C", 0.1667, 0.8333, 0.1837], ["C", 0.0, 0.0, 0.1837], ["C", 0.1667, 0.3333, 0.1837], ["C", 0.3333, 0.6667, 0.1837], ["C", 0.3333, 0.1667, 0.1837], ["C", 0.5, 0.5, 0.1837], ["C", 0.6667, 0.8333, 0.1837], ["C", 0.5, 1.0, 0.1837], ["C", 0.6667, 0.3333, 0.1837], ["C", 0.8333, 0.6667, 0.1837], ["C", 0.8333, 0.1667, 0.1837], ["Si", 1.0, 0.5, 0.2263], ["Si", 0.1667, 0.8333, 0.2263], ["Si", 0.0, 0.0, 0.2263], ["Si", 0.1667, 0.3333, 0.2263], ["Si", 0.3333, 0.6667, 0.2263], ["Si", 0.3333, 0.1667, 0.2263], ["Si", 0.5, 0.5, 0.2263], ["Si", 0.6667, 0.8333, 0.2263], ["Si", 0.5, 1.0, 0.2263], ["Si", 0.6667, 0.3333, 0.2263], ["Si", 0.8333, 0.6667, 0.2263], ["Si", 0.8333, 0.1667, 0.2263], ["C", 0.1667, 0.6667, 0.2404], ["C", 0.3333, 0.0, 0.2404], ["C", 0.1667, 0.1667, 0.2404], ["C", 0.3333, 0.5, 0.2404], ["C", 0.5, 0.8333, 0.2404], ["C", 0.5, 0.3333, 0.2404], ["C", 0.6667, 0.6667, 0.2404], ["C", 0.8333, 0.0, 0.2404], ["C", 0.6667, 0.1667, 0.2404], ["C", 0.8333, 0.5, 0.2404], ["C", 0.0, 0.8333, 0.2404], ["C", 0.0, 0.3333, 0.2404], ["H", 0.1667, 0.6667, 0.2645], ["H", 0.3333, 0.0, 0.2645], ["H", 0.1667, 0.1667, 0.2645], ["H", 0.3333, 0.5, 0.2645], ["H", 0.5, 0.8333, 0.2645], ["H", 0.5, 0.3333, 0.2645], ["H", 0.6667, 0.6667, 0.2645], ["H", 0.8333, 0.0, 0.2645], ["H", 0.6667, 0.1667, 0.2645], ["H", 0.8333, 0.5, 0.2645], ["H", 0.0, 0.8333, 0.2645], ["H", 0.0, 0.3333, 0.2645], ["O", 0.3495, 0.3495, 0.7028], ["O", 0.1957, 0.7114, 0.7879], ["O", 0.5265, 0.7214, 0.8389], ["Ta", 0.479, 0.8119, 0.9339], ["Ta", 0.903, 0.5444, 0.683], ["Dy", 0.1527, 0.1371, 0.6878], ["O", 0.1542, 0.9379, 0.7891], ["O", 0.6021, 0.5152, 0.7694], ["O", 0.8227, 0.8654, 0.9111], ["O", 0.4818, 0.6395, 0.7067], ["O", 0.6055, 0.4913, 0.9082], ["O", 0.4444, 0.4119, 0.8449], ["O", 0.3184, 0.7784, 0.9115], ["O", 0.4888, 0.9709, 0.7686], ["O", 0.9746, 0.1581, 0.7036], ["O", 0.0398, 0.5308, 0.8917], ["Ta", 0.2945, 0.8679, 0.6823], ["Dy", 0.21, 0.2704, 0.8594], ["O", 0.6461, 0.308, 0.9622], ["O", 0.3495, 0.6828, 0.9636], ["O", 0.9921, 0.5819, 0.8372], ["Dy", 0.4347, 0.8374, 0.8076], ["O", 0.8221, 0.6707, 0.963], ["Dy", 0.5147, 0.2898, 0.6857], ["O", 0.9504, 0.4225, 0.7753], ["Dy", 0.3867, 0.3749, 0.7535], ["Ta", 0.7994, 0.042, 0.6862], ["O", 0.6597, 0.0576, 0.7073], ["Dy", 0.685, 0.689, 0.683], ["O", 0.3232, 0.14, 0.8589], ["Ta", 0.3237, 0.5058, 0.682], ["O", 0.3361, 0.1741, 0.6527], ["O", 0.8834, 0.6776, 0.9056], ["O", 0.7768, 0.3013, 0.9039], ["Ta", 0.0504, 0.7383, 0.8073], ["O", 0.6662, 0.3524, 0.8374], ["Ta", 0.6661, 0.1777, 0.9329], ["O", 0.2948, 0.5146, 0.8726], ["O", 0.1353, 0.1925, 0.8117], ["Ta", 0.0522, 0.3402, 0.7909], ["O", 0.5448, 0.753, 0.7793], ["O", 0.5899, 0.9955, 0.9099], ["Dy", 0.3715, 0.975, 0.8812], ["O", 0.0016, 0.8354, 0.8424], ["O", 0.8453, 0.6607, 0.6534], ["Dy", 0.7382, 0.4324, 0.7521], ["Dy", 0.3538, 0.048, 0.7534], ["O", 0.684, 0.8581, 0.6534], ["O", 0.7599, 0.8733, 0.7113], ["Dy", 0.0812, 0.6862, 0.9313], ["O", 0.5008, 0.5076, 0.6541], ["O", 0.3404, 0.1901, 0.9644], ["O", 0.1782, 0.1274, 0.7461], ["O", 0.8933, 0.6447, 0.7831], ["Ta", 0.1552, 0.5689, 0.859], ["O", 0.6912, 0.3549, 0.6538], ["O", 0.2885, 0.2927, 0.9102], ["O", 0.3342, 0.7932, 0.7178], ["O", 0.5159, 0.4936, 0.9613], ["O", 0.3251, 0.6552, 0.6539], ["O", 0.9501, 0.1617, 0.772], ["O", 0.8188, 0.1655, 0.9593], ["O", 0.8255, 0.1612, 0.6515], ["Ta", 0.7146, 0.6834, 0.9304], ["Ta", 0.0532, 0.0526, 0.7808], ["O", 0.9994, 0.0019, 0.963], ["O", 0.0857, 0.3918, 0.834], ["O", 0.9939, 0.0041, 0.6536], ["Dy", 0.0189, 0.1558, 0.9332], ["O", 0.995, 0.5007, 0.6519], ["O", 0.1817, 0.4818, 0.7071], ["O", 0.875, 0.8905, 0.7866], ["Dy", 0.5595, 0.8539, 0.736], ["Dy", 0.6862, 0.6931, 0.8008], ["O", 0.2739, 0.7673, 0.8493], ["O", 0.4137, 0.2222, 0.7903], ["O", 0.1528, 0.321, 0.9627], ["O", 0.722, 0.5188, 0.7045], ["O", 0.0315, 0.0774, 0.8833], ["Ta", 0.5187, 0.5911, 0.8667], ["O", 0.1896, 0.339, 0.6537], ["O", 0.1467, 0.8981, 0.8986], ["O", 0.0719, 0.7046, 0.7002], ["Ta", 0.9789, 0.8773, 0.8826], ["O", 0.903, 0.4415, 0.7174], ["O", 0.2211, 0.4457, 0.7693], ["Ta", 0.4421, 0.3179, 0.9326], ["O", 0.5207, 0.2638, 0.7351], ["O", 0.1624, 0.8297, 0.6505], ["Dy", 0.8067, 0.4885, 0.873], ["O", 0.5138, 0.9848, 0.9626], ["O", 0.9996, 0.512, 0.9625], ["Dy", 0.1227, 0.5857, 0.7396], ["O", 0.4563, 0.9706, 0.6548], ["O", 0.3004, 0.0248, 0.702], ["O", 0.4892, 0.1795, 0.9148], ["O", 0.7117, 0.6429, 0.8564], ["O", 0.4839, 0.0486, 0.8348], ["Ta", 0.4741, 0.2215, 0.8296], ["O", 0.5388, 0.693, 0.9089], ["O", 0.1742, 0.8448, 0.9643], ["O", 0.6492, 0.8034, 0.9608]]}, "definitions": "The barrier for holes is the channel's valence edge less the insulator's, and that for electrons is the insulator's conduction edge less the channel's. By our own rule, the glass's valence edge passes over one filled level for every 20 anions, which in oxides usually puts it 0.2 to 0.7 eV under the highest, and with nitrogen can put it further. Its conduction edge passes over up to as many empty levels that are spread over fewer than ten atoms.", "run_times": ["r²SCAN and HSE06 on the channel's crystal in our DFT code (8 atoms): 8 s on 16 vCPUs (Intel Xeon).", "melt, quench and vibrations of the glass with PET-MAD, 6 runs (96 atoms): 1,437 to 1,904 s each on 4 vCPUs (AMD EPYC).", "r²SCAN relaxation of the glass in our DFT code, 6 runs (96 atoms): 170 to 428 s each on 16 vCPUs (AMD EPYC, Intel Xeon).", "levels of the glass in our DFT code, once with HSE06 and twice with dielectric-dependent PBE0, 6 runs (96 atoms): 178 to 987 s each on 16 vCPUs (AMD EPYC, Intel Xeon).", "melt and quench of the insulator on the channel with PET-MAD, 10 runs (270 atoms): 681 to 1,952 s each on 16 vCPUs (AMD EPYC, Intel Xeon).", "r²SCAN relaxation of the stack in our DFT code, 10 runs (366 atoms): 243 to 495 s each on 16 vCPUs (AMD EPYC, Intel Xeon)."]}